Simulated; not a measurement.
{"formula": "Sr3CoN3", "space_group": "P6_3/m", "property": "magnetic ground state among collinear orders", "method": {"name": "r²SCAN", "program": "dft", "known_error": "On insulators without a U in our tests, it told rightly whether a magnet has a net moment or is an antiferromagnet in 124 of 135, missed measured ordered moments by 0.4 μB on average, and gave an order to 9 of 22 that really have none. Its competing phases and elements may have used one too. Put on one zero, their energies agreed within 0.13 meV per atom in nine of ten, but about one magnetic run in fifty ended in another state."}, "notes": ["The moments are spins alone, and a site's is that within a sphere whose radius is about 0.4 of its atom's shortest bond."], "caution": "Some of these results are doubtful; see the notes after them.", "values": {"magnetic_order": "antiferromagnetic", "kind_of_order_is_decided_in_this_method": false, "net_moment_μB_per_formula_unit": 0.0, "site_moments_μB": {"Co": [2.19, -2.19], "N": [0.28, -0.28]}, "list_of_orders": [{"order": "the ground state's order (spins opposed in 1/3 of the Co–Co pairs at 5.13 Å)", "energy_meV_per_magnetic_atom": -27}, {"order": "spins opposed in half of the Co–Co pairs at 5.13 Å", "energy_meV_per_magnetic_atom": -26}, {"order": "spins opposed in 2/3 of the Co–Co pairs at 5.13 Å", "energy_meV_per_magnetic_atom": -20}, {"order": "spins opposed in all of the Co–Co pairs at 5.13 Å", "energy_meV_per_magnetic_atom": -1.1}, {"order": "parallel spins", "energy_meV_per_magnetic_atom": 0}]}, "structure": {"cell": {"a": 7.611, "c": 5.277}, "sites": [["Sr", "6h", 0.3649, 0.0777, 0.25], ["Co", "2c", "1/3", "2/3", 0.25], ["N", "6h", 0.1097, 0.6941, 0.25]], "relaxed_in": "r²SCAN", "starting_structure": "a calculated one from the Materials Project"}, "ground_state": {"method": "r²SCAN", "program": "dft", "energy_above_hull_meV_per_atom": 0}, "notes_on_the_results": {"notes": ["By their coarse meshes of k-points, the list's energies can be several meV off.", "The magnetic order is undecided, since the states that were compared may fill their orbitals differently. The values are for the one that ends lowest. Spins are opposed in 1/3 of the Co–Co pairs at 5.13 Å and in none at 5.28 Å. The spins form (100) layers 2.2 to 4.4 Å apart, two up and two down.", "This is the lowest state found from six collinear starts. The list's distances and energies, per Co, are from rougher runs with fewer k-points, on the structure relaxed from parallel spins. With the two compared states relaxed and with the full k-points, this state lies 28 meV per Co below parallel spins. The list leaves out the state without moments, which lies at +845.", "This order drops a symmetry axis through the Co ions, whose partly filled d level can then take a filling of its orbitals that parallel spins may have missed. So its difference from parallel spins may not be a coupling of the spins, and the order is in doubt.", "Calculated moments can open a gap as narrow as this crystal's in one that is really a metal, as r²SCAN's do in TaSe₂, though a real gap may also be wider."]}}